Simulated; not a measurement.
{"formula": "NaRhSe2", "space_group": "P-3m1", "property": "elastic stiffness", "method": {"name": "r²SCAN, from the stresses under strains of about 1% with the atoms relaxed, at 0 K", "program": "dft", "known_error": "In our tests of r²SCAN on semiconductors and insulators without moments, the bulk modulus was typically 6% from the measured one (167 crystals), and the shear modulus 4%, mostly too high (57)."}, "notes": ["The constants are the independent ones, in Voigt's notation, with x along a and y in the plane of a and b.", "The first three moduli are a polycrystal's, as Hill's means of Reuss's and Voigt's bounds, and they give the sound speeds and the Debye temperature. The hydrostatic bulk modulus is a single crystal's, in the limit of zero pressure. The minimum conductivity is Cahill's estimate of what vibrations alone would carry in the same solid fully disordered, at high temperature, and isn't the crystal's.", "An elastically stable crystal can still have unstable vibrations."], "structure": {"cell": {"a": 3.781, "c": 6.592}, "sites": [["Na", "1a", 0, 0, 0], ["Rh", "1b", 0, 0, 0.5], ["Se", "2d", "1/3", "2/3", 0.3091]], "relaxed_in": "r²SCAN", "starting_structure": "a calculated one, made by putting other elements into a structure from the Materials Project or the Crystallography Open Database and relaxing it with the learned potential PET-OMat"}, "values": {"bulk_modulus_GPa": 61.9, "shear_modulus_GPa": 33.9, "young_modulus_GPa": 86.0, "poisson_ratio": 0.27, "elastically_stable": true, "elastic_constants_GPa": {"C11": 132, "C12": 46.2, "C13": 35.9, "C33": 78.1, "C44": 28.1, "C14": -1.0}, "density_g_per_cm3": 5.77, "hydrostatic_bulk_modulus_GPa": 59.5, "bulk_modulus_bounds_GPa": [59.5, 64.3], "shear_modulus_bounds_GPa": [33.0, 34.8], "universal_anisotropy_index": 0.36, "bulk_over_shear_modulus": 1.83, "young_moduli_along_x_y_z_GPa": [108, 108, 63.7], "linear_compressibilities_along_x_y_z_per_TPa": [3.72, 3.72, 9.39], "longitudinal_sound_speed_km_per_s": 4.31, "transverse_sound_speed_km_per_s": 2.42, "mean_sound_speed_km_per_s": 2.7, "debye_temperature_K": 294, "minimum_lattice_thermal_conductivity_W_per_m_K": 0.68}, "ground_state": {"method": "r²SCAN", "program": "dft", "energy_above_hull_meV_per_atom": 0, "magnetic_order": "none"}, "notes_on_the_results": {"notes": ["The remaining notes are on the crystal's structure and ground state.", "At its size, the gap in r²SCAN is typically 20 to 40% too narrow, by our tests, and can be under half the real one."]}, "run_times": {"this_property": ["r²SCAN relaxation in a fixed cell for the elastic constants, 4 runs (4 atoms, 847 k-points, 3 steps): 11 to 13 s each on 16 vCPUs (Intel Xeon), summing to 50 s.", "r²SCAN relaxation in a fixed cell for the elastic constants (4 atoms, 847 k-points, 2 steps): 12 s on 4 vCPUs (Intel Xeon).", "Together these used 14 vCPU-minutes."]}}